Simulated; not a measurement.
{"formula": "Rb2MgPu2S6", "space_group": "C2/m", "property": "Bader charges", "method": {"name": "r²SCAN+rVV10, with Bader's analysis of the density", "program": "our DFT code", "known_error": "In our tests on over 100 crystals, our DFT code's and VASP's mean charges of an element differed by 0.01 e in the median, and by about 0.3 e at most, in perchlorates, where our DFT code's match a calculation with all the electrons."}, "notes": ["A Bader charge is not an oxidation state: in a salt it's usually smaller, and in an alloy it also counts how the atoms share the space.", "Our own script averages the atoms' charges, and gives any maximum of the density on a bond between two like atoms of a non-metal or metalloid to those atoms.", "The values leave out spin–orbit coupling.", "The remaining notes are on the crystal's structure and ground state.", "A partly filled 5f shell has several states in r²SCAN, and a calculation can end in one that is up to 0.1 eV per atom above the lowest, with another gap and another ranking of the magnetic orders.", "r²SCAN puts the filled 5f levels of plutonium too high and the empty ones too low, so the real gap may be much wider than r²SCAN's.", "With spin–orbit coupling a gap in r²SCAN+rVV10 is usually too narrow, so it needn't be nearer the real one than the gap without.", "r²SCAN+rVV10 can choose the wrong magnetic order, or give one to a crystal that really has none."], "caution": "The crystal's structure or ground state is in some doubt; see the notes after the results.", "structure": {"cell": {"a": 6.894, "b": 11.7, "c": 8.023, "beta": 105.61}, "sites": [["Rb", "4g", 0, 0.1655, 0], ["Mg", "2c", 0, 0, 0.5], ["Pu", "4h", 0, 0.3338, 0.5], ["S", "4i", 0.2658, 0, 0.3153], ["S", "8j", 0.2272, 0.1671, 0.685]], "relaxed_in": "r²SCAN+rVV10", "starting_structure": "a calculated one from the Alexandria database"}, "values": {"mean_charges_e": {"Rb": 0.82, "Mg": 1.71, "Pu": 1.98, "S": -1.22}, "mean_basin_volumes_Å3": {"Rb": 28.3, "Mg": 6.1, "Pu": 18.7, "S": 33.0}}, "ground_state": {"method": "r²SCAN+rVV10", "program": "our DFT code", "energy_above_hull_meV_per_atom": 43, "magnetic_order": "ferromagnetic", "kind_of_order_is_decided_in_this_method": false}, "notes_on_the_results": {"notes": ["The basins leave out 4% of the cell, where the density is under 0.001 electrons per bohr³.", "The remaining notes are on the crystal's structure and ground state.", "The ground state's moments on plutonium are the spins alone, without the orbital moments that spin–orbit coupling brings. The real moments on plutonium, and their order, may be quite different, or they may vanish.", "The magnetic order is undecided, since the lowest states are too close to rank with confidence."]}, "run_times": {"this_property": ["Our DFT code, r²SCAN+rVV10 single point with Bader charges (11 atoms, 144 k-points, spin-polarised): 88 s on 16 vCPUs (Intel Xeon)."]}}